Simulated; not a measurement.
{"formula": "MoMn2Ir", "space_group": "Imm2", "property": "magnetic ground state among collinear orders", "method": {"name": "r²SCAN", "program": "dft", "known_error": "On metals of V to Ni other than oxides and halides in our tests, it told rightly whether a magnet has a net moment or is an antiferromagnet in 82 of 96, made strong magnets' net moments 14% too large on average, and gave moments to 13 of 22 that have no magnetic order. Its competing phases and elements may have used any of our builds. Put on one zero, their energies agreed within 0.13 meV per atom in nine of ten, but about one magnetic run in fifty ended in another state."}, "notes": ["The moments are spins alone, and a site's is that within a sphere whose radius is about 0.4 of its atom's shortest bond.", "A label such as Mn1 counts that element's sites, in the structure's order.", "The values with spin–orbit coupling rest on a further run, with no atom moved and the spins started along c. All the others leave it out.", "Plain r²SCAN's moments in the antiferromagnetic metals that we tested were about right where the measured ones are large, but 1 to 2 μB too high where those are about 2 μB or less. Plain r²SCAN also gives moments, small or large, to many metals that have no magnetic order.", "r²SCAN's large moments on Mn made several metals' volumes over 5% too large in our tests."], "caution": "Some of these results are doubtful; see the notes after them.", "values": {"magnetic_order": "antiferromagnetic", "kind_of_order_is_decided_in_this_method": true, "net_moment_μB_per_formula_unit": 0.0, "site_moments_μB": {"Mo": [0.89, -0.89], "Mn1": [3.42, -3.42], "Mn2": [3.4, -3.4], "Ir": [0.16, -0.16]}, "with_spin_orbit": {"sizes_of_spin_moments_μB": {"Mo": 0.86, "Mn": 3.4, "Ir": 0.14}}, "without_it_on_the_same_k_points": {"sizes_of_spin_moments_μB": {"Mo": 0.88, "Mn": 3.4, "Ir": 0.15}}, "list_of_orders_from_another_structure_or_filling": [{"order": "the ground state's order (spins opposed in half of the Mn1–Mn2 pairs at 2.78 Å, none of the Mn1–Mn1 pairs at 3.70 Å, none of the Mn2–Mn2 pairs at 3.70 Å and all at 4.90 Å)", "energy_meV_per_magnetic_atom": -35}, {"order": "spins opposed in half of the Mn1–Mn2 pairs at 2.78 Å, none of the Mn1–Mn1 pairs at 3.70 Å, none of the Mn2–Mn2 pairs at 3.70 Å and none at 4.90 Å", "energy_meV_per_magnetic_atom": -28}, {"order": "parallel spins on Mn1 and Mn2 with Mo opposed", "energy_meV_per_magnetic_atom": 0}, {"order": "spins opposed in all of the Mn1–Mn2 pairs at 2.78 Å, none of the Mn1–Mn1 pairs at 3.70 Å, none of the Mn2–Mn2 pairs at 3.70 Å and none at 4.90 Å", "energy_meV_per_magnetic_atom": 9.2}]}, "structure": {"cell": {"a": 3.493, "b": 4.009, "c": 8.102}, "sites": [["Mo", "2a", 0, 0, 0], ["Mn", "2a", 0, 0, 0.4916], ["Mn", "2b", 0, 0.5, 0.7455], ["Ir", "2b", 0, 0.5, 0.2518]], "relaxed_in": "r²SCAN", "starting_structure": "a calculated one from the Alexandria database"}, "ground_state": {"method": "r²SCAN", "program": "dft", "energy_above_hull_meV_per_atom": 131}, "notes_on_the_results": {"notes": ["By their coarse meshes of k-points, the list's energies can be several meV off.", "The runs in the list of orders had another structure, spin state or filling of the orbitals than the ground state, so their energies don't measure the coupling of its spins.", "The crystal's relaxation began in space group I-4m2 with 4 atoms in the primitive cell, and didn't keep that symmetry.", "Spins are opposed in all of the Mn1–Mn2 pairs at 2.65 Å and in none at 2.87 Å. The spins form alternating (100) layers, 1.7 Å apart.", "This is the lowest state found from 11 collinear starts. The list's distances and energies, per Mn, are from rougher runs with fewer k-points, on the structure to which parallel spins first relaxed. With the two compared states relaxed and with the full k-points, this state lies 43 meV per Mn below the state whose large Mn spins are parallel. The list leaves out further states, from +13.7 up.", "Parallel spins gain 66 meV per Mn by a distortion that changes the crystal's symmetry, to which an opposed order led, and the comparison allows for that."]}}